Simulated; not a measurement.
{"formula": "MnCl2·2H2O", "space_group": "C2/m", "property": "infrared spectrum", "method": {"name": "r²SCAN+U+rVV10 (U = 1.7 eV on Mn), from the harmonic vibrations at Γ and the Born charges, with those charges from Berry phases, and with the electronic permittivity in HSE06", "program": "dft", "known_error": "In our tests of r²SCAN on 200 measured infrared and Raman lines of 41 crystals, half of the frequencies were within 1.6% and nine in ten within 7%, soft ones worst, but no intensity was compared with a measurement; none of those tests was on a magnet."}, "notes": ["By symmetry, the optical modes are 6Ag + 6Bg, seen in Raman spectra alone; and 5Au + 7Bu, seen in infrared spectra alone.", "Only a few kinds of bond are examined in naming a mode's motion, so it may also stretch others.", "The lines are at their harmonic, transverse frequencies, and a negative one is imaginary. Stability away from Γ wasn't calculated. Intensities are areas, averaged over directions and for a mole of the formula as it's written. A relative one has the largest as 100, and is null where symmetry forbids the line. Brackets give the direction of the field that is absorbed. Only the main shares of the kinetic energy are given.", "Harmonic stretches of bonds to H lie several per cent above the real ones.", "The remaining notes are on the crystal's structure and ground state.", "In our tests on oxides of divalent Mn or Ni, the gap in r²SCAN with a U was mostly too narrow, by up to 1.8 eV.", "r²SCAN+U+rVV10 can choose the wrong magnetic order, or give one to a crystal that really has none."], "caution": "Some of these results are doubtful; see the notes after them.", "values": {"infrared_active_lines": 12, "strongest_line_cm-1": 3600, "its_intensity_km_per_mol": 2962, "total_intensity_km_per_mol": 6528, "highest_polar_longitudinal_frequency_cm-1": 3663, "lines": [{"frequency_cm-1": -19, "symmetry": "Bg", "relative_intensity": null, "raman_active": true, "kinetic_energy": "O 49%, Cl 49%"}, {"frequency_cm-1": 109, "symmetry": "Bu (⊥ b)", "relative_intensity": 4, "raman_active": false, "kinetic_energy": "O 66%, Mn 33%", "motion": "shifts H₂O groups"}, {"frequency_cm-1": 129, "symmetry": "Bg", "relative_intensity": null, "raman_active": true, "kinetic_energy": "O 77%, Cl 18%", "motion": "shifts H₂O groups"}, {"frequency_cm-1": 141, "symmetry": "Ag", "relative_intensity": null, "raman_active": true, "kinetic_energy": "Cl 100%"}, {"frequency_cm-1": 157, "symmetry": "Au (∥ b)", "relative_intensity": 3, "raman_active": false, "kinetic_energy": "Cl 54%, Mn 39%"}, {"frequency_cm-1": 164, "symmetry": "Bu (⊥ b)", "relative_intensity": 0, "raman_active": false, "kinetic_energy": "O 42%, Mn 34%, Cl 16%"}, {"frequency_cm-1": 187, "symmetry": "Bu (⊥ b)", "relative_intensity": 6, "raman_active": false, "kinetic_energy": "Cl 40%, Mn 40%"}, {"frequency_cm-1": 191, "symmetry": "Bg", "relative_intensity": null, "raman_active": true, "kinetic_energy": "O 55%, Cl 33%", "motion": "shifts H₂O groups"}, {"frequency_cm-1": 198, "symmetry": "Ag", "relative_intensity": null, "raman_active": true, "kinetic_energy": "Cl 91%"}, {"frequency_cm-1": 225, "symmetry": "Bu (⊥ b)", "relative_intensity": 7, "raman_active": false, "kinetic_energy": "Cl 55%, O 22%, Mn 20%"}, {"frequency_cm-1": 345, "symmetry": "Bu (⊥ b)", "relative_intensity": 19, "raman_active": false, "kinetic_energy": "H 94%", "motion": "turns H₂O groups"}, {"frequency_cm-1": 365, "symmetry": "Ag", "relative_intensity": null, "raman_active": true, "kinetic_energy": "O 81%", "motion": "shifts H₂O groups"}, {"frequency_cm-1": 375, "symmetry": "Bg", "relative_intensity": null, "raman_active": true, "kinetic_energy": "H 96%", "motion": "turns H₂O groups"}, {"frequency_cm-1": 386, "symmetry": "Au (∥ b)", "relative_intensity": 1, "raman_active": false, "kinetic_energy": "O 55%, Mn 22%, H 21%", "motion": "shifts H₂O groups"}, {"frequency_cm-1": 488, "symmetry": "Au (∥ b)", "relative_intensity": 0, "raman_active": false, "kinetic_energy": "H 87%", "motion": "turns H₂O groups"}, {"frequency_cm-1": 536, "symmetry": "Ag", "relative_intensity": null, "raman_active": true, "kinetic_energy": "H 100%", "motion": "turns H₂O groups"}, {"frequency_cm-1": 581, "symmetry": "Bg", "relative_intensity": null, "raman_active": true, "kinetic_energy": "H 91%", "motion": "turns H₂O groups"}, {"frequency_cm-1": 582, "symmetry": "Bu (⊥ b)", "relative_intensity": 4, "raman_active": false, "kinetic_energy": "H 88%", "motion": "turns H₂O groups"}, {"frequency_cm-1": 1609, "symmetry": "Au (∥ b)", "relative_intensity": 11, "raman_active": false, "kinetic_energy": "H 92%", "motion": "bends H₂O groups"}, {"frequency_cm-1": 1640, "symmetry": "Ag", "relative_intensity": null, "raman_active": true, "kinetic_energy": "H 93%", "motion": "bends H₂O groups"}, {"frequency_cm-1": 3529, "symmetry": "Au (∥ b)", "relative_intensity": 63, "raman_active": false, "kinetic_energy": "H 96%", "motion": "stretches O–H symmetrically"}, {"frequency_cm-1": 3534, "symmetry": "Ag", "relative_intensity": null, "raman_active": true, "kinetic_energy": "H 96%", "motion": "stretches O–H symmetrically"}, {"frequency_cm-1": 3577, "symmetry": "Bg", "relative_intensity": null, "raman_active": true, "kinetic_energy": "H 92%", "motion": "stretches O–H antisymmetrically"}, {"frequency_cm-1": 3600, "symmetry": "Bu (⊥ b)", "relative_intensity": 100, "raman_active": false, "kinetic_energy": "H 92%", "motion": "stretches O–H antisymmetrically"}]}, "structure": {"cell": {"a": 7.232, "b": 8.659, "c": 3.666, "beta": 97.5}, "sites": [["Mn", "2a", 0, 0, 0], ["O", "4g", 0, 0.2457, 0], ["H", "8j", 0.0825, 0.3126, 0.1608], ["Cl", "4i", 0.2478, 0, 0.5517]], "relaxed_in": "r²SCAN+U+rVV10 (U = 1.7 eV on Mn)", "starting_structure": "a measured one from the Crystallography Open Database"}, "ground_state": {"method": "r²SCAN+U+rVV10", "program": "dft", "energy_above_hull_meV_per_atom": 0, "magnetic_order": "antiferromagnetic"}, "notes_on_the_results": {"notes": ["Those differ slightly, which adds to the error of any difference between the runs, and can by itself fail a check.", "The field's k-mesh was a little too coarse. So HSE06's response is corrected by half of the change that PBEsol+U shows from that mesh to a converged one, since HSE06's electronic permittivity changed by about that share in our tests. Uncorrected, the mean electronic permittivity is 2.69. In our tests HSE06's electronic permittivity was 5% below the measured one in MnO, and 7 to 25% below PBEsol+U's in four oxides.", "The Born charges, as means over directions and each element's atoms, are 2.29 for Mn, −1.17 for O, 0.59 for H and −1.16 for Cl. A line's dipole needn't follow from the mean Born charges, since their principal values run from −1.41 to −0.84 for O, from 0.28 to 1.09 for H and from −1.48 to −0.85 for Cl.", "The lowest vibration at Γ, at 19i cm⁻¹, is too near zero to tell whether the crystal would distort."]}, "run_times": {"this_property": ["r²SCAN+U+rVV10 finite-difference Γ-point phonons with their ground state (18 atoms, 45 k-points, spin-polarised): 85 s on 16 vCPUs (AMD EPYC).", "r²SCAN+U+rVV10 single point with Berry-phase polarisation, 17 runs (18 atoms, 4×4×4 k-mesh, spin-polarised): 6 to 13 s each on 16 vCPUs (AMD EPYC), summing to 2.8 min.", "HSE06 single point (18 atoms, 16 k-points, spin-polarised): 11 s on 16 vCPUs (AMD EPYC).", "HSE06 DFPT permittivity and Born charges with their ground state (18 atoms, 16 k-points, spin-polarised): 13 min on 16 vCPUs (AMD EPYC).", "PBEsol+U single point (18 atoms, 45 k-points, spin-polarised): 9 s on 4 vCPUs (AMD EPYC).", "PBEsol+U single point (18 atoms, 192 k-points, spin-polarised): 8 s on 16 vCPUs (AMD EPYC).", "PBEsol+U single point with band energies, 2 runs (18 atoms, 192 k-points, spin-polarised): 8 s (bands at 15 k-points) and 13 s (bands at 100 k-points) on 16 vCPUs (AMD EPYC).", "PBEsol+U DFPT permittivity and Born charges with their ground state (18 atoms, 16 k-points, spin-polarised): 29 s on 16 vCPUs (AMD EPYC).", "PBEsol+U DFPT permittivity and Born charges with their ground state (18 atoms, 45 k-points, further k-points of its own for the field's response, spin-polarised): 19 s on 16 vCPUs (AMD EPYC).", "Together these used 4.9 vCPU-hours."]}}